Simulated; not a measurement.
{"formula": "Mg2RhZn", "space_group": "Cmcm", "property": "relaxed structure and formation energy", "method": {"name": "r²SCAN", "program": "dft", "known_error": "On alloys and other crystals with few anions or none in our tests, it missed measured formation enthalpies by 0.05 eV per atom and volumes by 1.5% on average. Its competing phases and elements may have used any of our builds. Put on one zero, their energies agreed within 0.13 meV per atom in nine of ten, but about one magnetic run in fifty ended in another state."}, "notes": ["A learned potential took the relaxation's first steps, and DFT finished it. No distortion of lower symmetry was looked for, except any that an order of spins or orbitals brings, so the crystal may be unstable against one.", "The hull is built from a list of measured and predicted phases of these elements, in the same method. Most of those were relaxed by a learned potential and then loosely by DFT, which in a few left the potential's cell as it was.", "In our tests the cohesive energies of 22 transition metals missed by 0.4 eV per atom on average, and a compound carries its elements' errors in proportion.", "The states at the Fermi level are averaged over about 0.1 eV.", "The formation energy is relative to hcp Mg, fcc Rh and hcp Zn."], "values": {"formation_energy_eV_per_atom": -0.423, "energy_above_hull_meV_per_atom": 0, "cohesive_energy_eV_per_atom": 3.01, "band_gap_eV": 0.0, "states_at_fermi_level_per_eV_per_atom": 0.33, "unenhanced_sommerfeld_coefficient_mJ_per_K2_per_mol_of_atoms": 0.79, "density_g_per_cm3": 5.44, "volume_Å3_per_atom": 16.56, "magnetic_order": "none", "dimensions_of_bonding": 3, "is_polar": false, "nearest_neighbours_Å": {"Zn–Zn": 2.44, "Rh–Zn": 2.5, "Mg–Rh": 2.67}, "neighbours": {"Mg": "4 Rh (1 at 2.67, 1 at 2.80 and 2 at 2.85 Å), 5 Mg (1 at 2.94, 2 at 2.98 and 2 at 3.19 Å) and 4 Zn (2 at 3.01 and 2 at 3.03 Å)", "Rh": "2 Zn at 2.50 Å and 8 Mg (2 at 2.67, 2 at 2.80 and 4 at 2.85 Å)", "Zn": "2 Zn at 2.44 Å, 2 Rh at 2.50 Å and 8 Mg (4 at 3.01 and 4 at 3.03 Å) [distorted icosahedron]"}, "shortest_distances_of_other_pairs_Å": {"Rh–Rh": 3.42}, "lowest_mixture_of_other_formulas": [{"formula": "Mg2Rh", "space_group": "I4/mmm", "share_of_atoms": 0.5, "formation_energy_eV_per_atom": -0.429, "structure_is_from": "the Materials Project"}, {"formula": "Mg2RhZn3", "space_group": "R-3m", "share_of_atoms": 0.5, "formation_energy_eV_per_atom": -0.399, "structure_is_from": "Alexandria"}], "energy_above_that_mixture_meV_per_atom": -9}, "structure": {"cell": {"a": 8.041, "b": 6.764, "c": 4.872}, "sites": [["Mg", "8g", 0.1827, 0.3477, 0.25], ["Rh", "4c", 0, 0.6769, 0.25], ["Zn", "4a", 0, 0, 0]], "relaxed_in": "r²SCAN", "before_relaxation": {"source": "a calculated one from the Open Quantum Materials Database", "space_group": "Cmcm", "cell": {"a": 8.103, "b": 6.811, "c": 4.911}, "sites": [["Mg", "8g", 0.1829, 0.3472, 0.25], ["Rh", "4c", 0, 0.6756, 0.25], ["Zn", "4a", 0, 0, 0]]}}, "notes_on_the_results": {"notes": ["Learned potentials relaxed some other structures of this formula and put them higher, and DFT didn't calculate them. The nearest is in space group Fm-3m, and is estimated to lie about 80 meV per atom higher.", "The relaxed crystal is itself among the listed phases, one from OQMD.", "No lower state came from starting with parallel or opposed spins."]}, "run_times": {"relaxation_and_ground_state": ["The learned potential PET-MAD, first guess at the structure, which DFT may not use (8 atoms): 17 s on 4 vCPUs (Intel Xeon).", "r²SCAN single point, 8 runs (8 atoms): from 8 s (240 k-points, light settings) to 20 s (240 k-points, spin-polarised, light settings) on 4 vCPUs (AMD EPYC), summing to 1.9 min.", "r²SCAN single point, 4 runs (16 atoms, spin-polarised, light settings): from 7 s (120 k-points) to 12 s (144 k-points) on 16 vCPUs (AMD EPYC), summing to 37 s.", "r²SCAN relaxation (8 atoms, 288 k-points, 5 steps): 8 s on 16 vCPUs (AMD EPYC).", "r²SCAN single point with band energies (8 atoms, 336 k-points, bands at 275 k-points): 11 s on 16 vCPUs (AMD EPYC).", "Together these used 24 vCPU-minutes."]}}